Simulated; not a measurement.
{"formula": "Ba4SnTeI2", "space_group": "P2/m", "property": "band gap", "method": {"name": "HSE06, without phonons or spin–orbit coupling, but for the values that name the coupling", "program": "dft", "known_error": "In our tests on 27 semiconductors to which it gave under 1 eV, HSE06 missed the measured gap by 0.2 eV on average."}, "notes": ["The change that spin–orbit coupling makes to the gap is from HSE06 made self-consistent with it."], "caution": "Some of these results are doubtful; see the notes after them.", "values": {"band_gap_eV": 0.11, "gap_type": "direct", "valence_top_at": "Γ", "conduction_bottom_at": "Γ", "least_direct_gap_eV": 0.11, "band_gap_with_spin_orbit_eV": 0.08, "least_direct_gap_with_spin_orbit_eV": 0.08}, "structure": {"cell": {"a": 8.742, "b": 5.059, "c": 8.684, "beta": 109.69}, "sites": [["Ba", "2m", 0.2485, 0, 0.7779], ["Ba", "2n", 0.2333, 0.5, 0.2234], ["Sn", "1a", 0, 0, 0], ["Te", "1e", 0.5, 0.5, 0], ["I", "1f", 0, 0.5, 0.5], ["I", "1g", 0.5, 0, 0.5]], "relaxed_in": "r²SCAN+rVV10", "starting_structure": "a calculated one from the Alexandria database"}, "ground_state": {"method": "r²SCAN+rVV10", "program": "dft", "energy_above_hull_meV_per_atom": 13, "band_gap_eV": 0.0, "band_gap_with_spin_orbit_eV": 0.0, "magnetic_order": "none"}, "notes_on_the_results": {"notes": ["In so narrow a gap the coupling may have inverted the bands, which this calculation doesn't check.", "The remaining notes are on the crystal's structure and ground state.", "The ground state's bands, in r²SCAN+rVV10, touch or overlap only slightly, and that functional can close a real gap."]}, "run_times": {"this_property": ["HSE06 single point with band energies, 9 runs (8 atoms): from 10 s (12 k-points, bands at 5 k-points) to 59 s (48 k-points, bands at 9 k-points) on 16 vCPUs, summing to 5.2 min.", "HSE06+SOC single point with band energies, 3 runs (8 atoms, 45 k-points): from 2.4 min (bands at 2 k-points) to 2.7 min (bands at 7 k-points) on 32 vCPUs (Intel Xeon), summing to 7.8 min.", "Together these used 5.5 vCPU-hours."]}}